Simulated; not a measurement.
{"formula": "CeEuF6", "space_group": "Amm2", "property": "magnetic ground state among collinear orders", "method": {"name": "r²SCAN", "program": "dft", "known_error": "On compounds of Ce, Yb and the actinides in our tests, it told rightly whether a magnet has a net moment or is an antiferromagnet in 29 of 41, and gave moments to 30 of 43 that have no magnetic order. Its competing phases and elements may have used any of our builds. Put on one zero, their energies agreed within 0.13 meV per atom in nine of ten, but about one magnetic run in fifty ended in another state."}, "notes": ["The moments are spins alone, and a site's is that within a sphere whose radius is about 0.4 of its atom's shortest bond.", "The polarisation is averaged over about 0.1 eV.", "r²SCAN leaves the 4f electron of trivalent Ce at the Fermi level, which can make an insulator a metal. A partly filled 4f shell has several states in r²SCAN, and a calculation can end in one that is up to 0.1 eV per atom above the lowest. r²SCAN can make the volume of a compound of divalent Eu 5% too small. It also binds trivalent Eu too weakly, by about 0.6 eV for each Eu atom beyond its usual error, in our test against measurement.", "r²SCAN can give a metal moments that are too large, or that the real one lacks, and can choose the wrong order.", "The moment on Ce is the spin alone, without the orbital moment, which opposes the spin and is usually larger."], "caution": "Some of these results are doubtful; see the notes after them.", "values": {"magnetic_order": "ferromagnetic", "kind_of_order_is_decided_in_this_method": false, "net_moment_μB_per_formula_unit": 7.0, "magnetisation_T": 0.77, "site_moments_μB": {"Ce": 0.66, "Eu": 6.19}, "spin_polarisation_at_fermi_level_percent": 100, "whole_band_gap_of_the_insulating_spin_eV": 4.67, "list_of_orders_from_another_structure_or_filling": [{"order": "spins opposed in all of the Ce–Ce pairs at 3.78 Å, half of the Ce–Eu pairs at 4.06 Å and half at 5.19 Å", "energy_meV_per_magnetic_atom": -51}, {"order": "spins opposed in none of the Ce–Ce pairs at 3.78 Å, half of the Ce–Eu pairs at 4.06 Å and half at 5.19 Å", "energy_meV_per_magnetic_atom": -48}, {"order": "spins opposed in all of the Ce–Ce pairs at 3.78 Å, half of the Ce–Eu pairs at 4.06 Å and all at 5.19 Å", "energy_meV_per_magnetic_atom": -38}, {"order": "parallel spins", "energy_meV_per_magnetic_atom": 0}, {"order": "Ce opposed to Eu (spins opposed in none of the Ce–Ce pairs at 3.78 Å, all of the Ce–Eu pairs at 4.06 Å and all at 5.19 Å)", "energy_meV_per_magnetic_atom": 1.0}]}, "structure": {"cell": {"a": 7.175, "b": 3.806, "c": 7.773}, "sites": [["Ce", "2a", 0, 0, 0], ["Eu", "2b", 0.5, 0, 0.4635], ["F", "2a", 0, 0, 0.6927], ["F", "2b", 0.5, 0, 0.7698], ["F", "4c", 0.1734, 0, 0.3897], ["F", "4c", 0.3148, 0, 0.0701]], "relaxed_in": "r²SCAN", "starting_structure": "a calculated one, made by putting other elements into a structure from the Materials Project or the Crystallography Open Database and relaxing it with the learned potential PET-OMat"}, "ground_state": {"method": "r²SCAN", "program": "dft", "energy_above_hull_meV_per_atom": 0}, "notes_on_the_results": {"notes": ["By their coarse meshes of k-points, the list's energies can be several meV off.", "Its Eu has a moment of about 6 μB, which marks it as trivalent, or nearly so. The real trivalent ion has no moment in its ground state, since its orbital moment, which is left out here, cancels its spin. r²SCAN also puts its one empty majority-spin 4f level at or just above the Fermi level, which closes any real gap or makes it far too narrow.", "The magnetic order is undecided, since the lowest states are too close to rank with confidence. One of them has a net moment of 5.6 μB per formula unit, and the values are for another.", "This is the lowest state found from nine collinear starts. The list's distances and energies, per Ce or Eu atom, are from rougher runs with fewer k-points, on the structure to which parallel spins first relaxed. With the two compared states relaxed and with the full k-points, the best other state, with Ce opposed to Eu, lies 0.9 meV per Ce or Eu atom higher. The list leaves out further states, from −36 up.", "Parallel spins gain 48 meV per Ce or Eu atom by a distortion that changes the crystal's symmetry, to which an opposed order led, and the comparison allows for that. Much of that gain may come from another filling of the f orbitals, and not from the atoms' moves.", "A distortion to a lower symmetry shifts atoms by up to 0.01 Å, which is averaged out in the structure that is given.", "The list is from before parallel spins gained 48 meV per Ce or Eu atom, so its differences hold much of that gain, and aren't couplings of the spins.", "It is a half-metal, with its gap in the minority spin. r²SCAN puts europium's filled 4f states too high, which often closes a gap, and then makes its magnetic order and spin polarisation unreliable. In that functional the crystal's electrons nearly fill whole bands, so the real one may well be a semiconductor."]}}